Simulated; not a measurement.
{"material": "amorphous SiO₂/largely crystalline HfO₂ with an oxide layer of 75% Ba and 25% Eu", "family": "dipole layers between amorphous silica and largely crystalline hafnia", "design": {"dopant": "Eu", "codopant": "Ba", "share": 75}, "added_cations_1e14_per_cm2": {"Ba": 5.44, "Eu": 1.81}, "method": "Learned potentials made this structure. NEP89 quenched the two films, and PET-MAD relaxed them, and then, with every mass set to 25 u, melted the middle of the stack at 5000 K, held it at 3200 K for 4.5 ps, cooled it to 1400 K in 9 ps and then to 100 K, and relaxed it. r²SCAN in VASP at 420 eV (PAW, Γ point, dipole correction) then relaxed it for up to 12 steps, towards 0.12 eV/Å. Atoms tagged 0 stayed where the potentials put them, and those tagged 2 moved as one body. A threshold shift is the vacuum step of a blank, which is the same stack with a layer of HfO₂, less this stack's. The learned potential is poor for open 4f shells, so it melted Y in place of Eu, and only the DFT relaxation tells the two apart. There Eu is trivalent, with its 4f electrons held in the core, so their levels are left out of the gap. Our DFT code has no PAW file of Eu, Gd or Yb with 4f in the core, so VASP calculated these cells. The undoped ones are our DFT code's.", "check_against_measurements": "This method missed its check: for six elements, differences between mean shifts were 0.32 V off, where 0.25 was allowed and predicting no change gives 0.44. That supports a large change's direction, and not its size. The other quantities are unchecked. No measured shift was compared for Ba. No measured shift was compared for Eu.", "limits": "There is no silicon channel, gate metal or fixed charge, and the layer was put at the interface by hand. The potentials have no explicit long-range electrostatics. PET-MAD's energies favour large dipoles more than r²SCAN's do, so it probably exaggerates differences between layers. The slab's free faces can set its gap. The melt's height is fixed by an assumed volume for each oxide, which the added thickness mostly repeats.", "note": "This is one small glass. Its step scatters from glass to glass by 0.6 to 1.2 V, depending on the layer, so only the mean of many is a prediction. A state's shares are of its weight inside VASP's PAW spheres, and another division would give other shares.", "zero_of_the_shifts": "The blank only adds HfO₂ to HfO₂, which should shift nothing, yet its vacuum step lies 0.26 ± 0.05 V from that of the stack with no layer, for an unknown cause. So the zero of these shifts is unsure by about that much, and those from the blank were mostly more negative than the measured ones.", "threshold_shift_of_all_cells_V": {"mean": -1.198, "standard_error": 0.086, "cells": 127, "mean_from_the_stack_with_no_layer": -0.934}, "r2SCAN": {"vacuum_step_hafnia_less_silica_eV": -0.552, "slab_gap_eV": 4.561, "highest_filled_state_shares": {"O": 0.94, "Si": 0.0, "Hf": 0.05, "Ba": 0.0, "Eu": 0.01}, "lowest_empty_state_shares": {"O": 0.19, "Si": 0.04, "Hf": 0.75, "Ba": 0.01, "Eu": 0.01}, "threshold_shift_V": -1.007, "largest_force_left_eV_per_angstrom": 0.172, "dopants": {"Ba": {"effective_coordination_number": 5.45, "oxygen_bond_angstrom": 2.699, "share_of_its_oxygens_on_Si": 0.59, "share_of_its_oxygens_on_Hf": 0.41}, "Eu": {"effective_coordination_number": 6.82, "oxygen_bond_angstrom": 2.402, "share_of_its_oxygens_on_Si": 0.23, "share_of_its_oxygens_on_Hf": 0.77}}, "Si_O_Si_bridges": 43, "oxygens_on_one_Si": 10, "O_O_bonds": 0}, "structure_from_the_learned_potentials": {"cell_angstrom": [10.5, 10.5, 29.0], "elements": "O O Si O O O O Si Si O O Si O O O Si O O Si Si Si O O Si O O O Si O O Si Si O O O O O Si Si O O O Si Si O O Si O O Si O O O O O O O O O Si O Si Si O O O O Si Si O O Si O Hf O Hf O Hf Hf O O Hf Hf O O O O Hf O O O O O O O Hf O Hf O Hf O Hf O O Hf O O Hf O O O Hf O Hf O O O O O Hf O O O Hf O O O O Hf Hf O Hf Hf Hf O O O Hf O O O O O Hf O Ba Eu O O Ba O O O O O Ba Ba Eu O Ba Ba", "tags": "01110100010100111001001000001100110001001010111011101010000110101111011111221112112122221122211211111212211122222222111112111212122112122221122211111111111111111", "positions_angstrom": [[2.293, 9.936, 6.983], [7.858, 3.192, 10.002], [6.194, 9.729, 9.634], [5.897, 5.69, 10.649], [10.026, 10.475, 7.188], [9.299, 7.124, 11.906], [7.614, 9.796, 5.88], [3.198, 8.731, 6.389], [0.568, 2.601, 8.456], [3.89, 1.592, 12.468], [9.346, 1.275, 5.091], [3.979, 10.471, 11.961], [1.461, 1.271, 8.464], [9.196, 4.045, 5.223], [4.618, 4.138, 12.454], [6.691, 6.552, 9.503], [2.931, 9.838, 20.26], [6.15, 9.936, 8.035], [1.002, 10.329, 7.883], [9.504, 6.199, 10.652], [3.392, 6.002, 7.265], [3.493, 7.612, 7.542], [10.454, 5.32, 15.471], [0.441, 7.893, 5.588], [5.853, 1.203, 6.073], [0.282, 7.858, 7.23], [1.754, 5.787, 7.332], [6.083, 5.442, 6.53], [8.236, 6.216, 9.653], [3.693, 3.035, 10.227], [0.398, 6.431, 8.04], [9.341, 2.633, 6.012], [6.466, 5.725, 13.425], [2.772, 5.438, 10.597], [2.081, 8.043, 5.317], [0.166, 2.857, 6.914], [4.703, 9.292, 5.907], [2.943, 4.269, 9.504], [6.062, 10.117, 6.419], [10.09, 9.16, 5.007], [4.252, 6.733, 12.35], [6.029, 2.026, 8.534], [5.44, 5.597, 12.224], [9.2, 10.286, 5.783], [0.92, 9.466, 9.298], [1.5, 3.817, 8.977], [1.396, 9.35, 10.865], [9.614, 5.577, 7.445], [9.096, 2.421, 12.276], [4.524, 2.772, 11.578], [10.092, 2.354, 9.716], [6.267, 6.156, 7.974], [2.184, 7.927, 11.09], [4.55, 5.86, 6.064], [2.566, 10.417, 11.196], [10.116, 6.56, 5.077], [7.469, 5.895, 5.757], [5.995, 3.833, 6.534], [8.076, 2.392, 6.992], [6.843, 1.964, 9.916], [5.027, 10.136, 10.688], [9.087, 5.544, 5.868], [9.254, 3.155, 10.856], [3.85, 4.76, 8.235], [0.266, 9.548, 11.981], [1.861, 6.146, 13.049], [6.525, 8.159, 9.853], [2.702, 6.576, 11.758], [6.465, 2.39, 7.016], [9.783, 4.655, 11.132], [0.262, 6.548, 9.623], [0.899, 5.722, 16.72], [7.866, 1.918, 18.237], [6.416, 3.334, 18.809], [4.682, 0.473, 21.983], [8.174, 1.734, 23.562], [3.119, 2.19, 16.029], [9.951, 8.49, 18.63], [1.197, 0.763, 19.811], [6.42, 2.886, 23.991], [8.507, 9.962, 18.208], [8.056, 0.566, 16.383], [9.92, 4.32, 22.46], [0.639, 4.742, 18.081], [4.682, 5.722, 21.978], [9.927, 0.444, 23.936], [1.171, 0.478, 21.979], [4.676, 6.982, 23.559], [4.759, 7.521, 18.101], [5.985, 2.21, 11.254], [9.93, 8.135, 23.989], [8.178, 8.45, 22.176], [4.679, 8.449, 22.171], [8.117, 4.492, 18.317], [6.397, 1.879, 20.268], [4.675, 1.735, 23.562], [1.089, 2.055, 18.144], [6.48, 8.614, 18.49], [9.859, 1.819, 19.91], [4.583, 6.046, 19.705], [6.674, 1.646, 15.478], [1.172, 1.735, 23.561], [0.622, 7.258, 17.285], [1.171, 3.202, 22.17], [1.174, 6.986, 23.556], [6.382, 7.037, 19.957], [6.484, 9.574, 16.579], [1.127, 5.71, 19.925], [6.431, 0.444, 23.934], [4.674, 3.196, 22.167], [2.924, 5.693, 23.921], [9.927, 9.572, 22.463], [8.17, 5.728, 21.979], [2.923, 4.316, 22.457], [8.172, 3.201, 22.172], [1.166, 5.726, 21.976], [2.916, 1.888, 19.892], [8.195, 7.429, 18.287], [6.479, 4.584, 20.373], [8.159, 0.668, 19.902], [4.916, 2.076, 18.133], [2.924, 8.132, 23.987], [2.874, 4.65, 20.254], [4.611, 0.863, 19.931], [9.902, 4.535, 20.335], [6.425, 5.693, 23.935], [10.049, 7.056, 19.994], [6.424, 8.134, 23.993], [3.086, 8.799, 18.345], [6.43, 9.568, 22.465], [8.182, 0.477, 21.981], [9.749, 3.039, 18.244], [8.169, 5.928, 19.812], [6.423, 4.319, 22.462], [4.874, 4.675, 18.309], [9.922, 2.886, 23.989], [2.924, 0.443, 23.93], [8.176, 6.982, 23.563], [2.923, 2.884, 23.987], [9.508, 2.246, 16.381], [9.91, 9.778, 20.326], [1.177, 8.452, 22.165], [9.921, 5.694, 23.931], [2.928, 9.568, 22.462], [6.574, 9.763, 20.214], [8.157, 3.806, 14.443], [2.994, 3.339, 17.935], [2.656, 7.069, 19.46], [9.21, 10.149, 15.087], [4.723, 7.784, 14.899], [4.337, 9.669, 13.288], [3.203, 9.41, 16.4], [1.137, 9.764, 18.334], [7.36, 0.379, 10.053], [4.704, 10.052, 18.427], [10.461, 7.61, 13.938], [2.209, 3.916, 14.202], [4.772, 0.718, 16.328], [2.443, 5.286, 16.409], [8.557, 10.389, 12.48], [1.11, 0.52, 15.969]]}, "structure_after_r2SCAN": {"cell_angstrom": [10.5, 10.5, 29.0], "elements": "O O Si O O O O Si Si O O Si O O O Si O O Si Si Si O O Si O O O Si O O Si Si O O O O O Si Si O O O Si Si O O Si O O Si O O O O O O O O O Si O Si Si O O O O Si Si O O Si O Hf O Hf O Hf Hf O O Hf Hf O O O O Hf O O O O O O O Hf O Hf O Hf O Hf O O Hf O O Hf O O O Hf O Hf O O O O O Hf O O O Hf O O O O Hf Hf O Hf Hf Hf O O O Hf O O O O O Hf O Ba Eu O O Ba O O O O O Ba Ba Eu O Ba Ba", "tags": "01110100010100111001001000001100110001001010111011101010000110101111011111221112112122221122211211111212211122222222111112111212122112122221122211111111111111111", "positions_angstrom": [[2.293, 9.936, 6.983], [7.863, 3.209, 10.006], [6.217, 9.707, 9.622], [5.963, 5.592, 10.54], [10.026, 10.475, 7.188], [9.246, 7.22, 11.771], [7.614, 9.796, 5.88], [3.198, 8.731, 6.389], [0.568, 2.601, 8.456], [3.894, 1.574, 12.395], [9.346, 1.275, 5.091], [3.956, 10.461, 11.895], [1.461, 1.271, 8.464], [9.196, 4.045, 5.223], [4.616, 4.141, 12.352], [6.744, 6.533, 9.471], [2.504, 9.44, 19.558], [6.15, 9.936, 8.035], [1.002, 10.329, 7.883], [9.508, 6.191, 10.618], [3.392, 6.002, 7.265], [3.493, 7.612, 7.542], [10.182, 4.914, 14.833], [0.441, 7.893, 5.588], [5.853, 1.203, 6.073], [0.282, 7.858, 7.23], [1.754, 5.787, 7.332], [6.083, 5.442, 6.53], [8.28, 6.167, 9.579], [3.721, 2.982, 10.164], [0.398, 6.431, 8.04], [9.341, 2.633, 6.012], [6.45, 5.72, 13.305], [2.726, 5.34, 10.608], [2.081, 8.043, 5.317], [0.166, 2.857, 6.914], [4.703, 9.292, 5.907], [2.951, 4.224, 9.48], [6.062, 10.117, 6.419], [10.09, 9.16, 5.007], [4.334, 6.762, 12.081], [6.029, 2.026, 8.534], [5.464, 5.577, 12.088], [9.2, 10.286, 5.783], [0.839, 9.474, 9.287], [1.502, 3.807, 8.963], [1.478, 9.323, 10.792], [9.614, 5.577, 7.445], [9.183, 2.306, 12.211], [4.553, 2.749, 11.525], [10.079, 2.36, 9.686], [6.267, 6.156, 7.974], [2.327, 7.92, 10.805], [4.55, 5.86, 6.064], [2.621, 10.452, 10.992], [10.116, 6.56, 5.077], [7.469, 5.895, 5.757], [5.995, 3.833, 6.534], [8.076, 2.392, 6.992], [6.869, 1.963, 9.898], [5.101, 10.086, 10.727], [9.087, 5.544, 5.868], [9.262, 3.134, 10.851], [3.85, 4.76, 8.235], [0.492, 9.441, 12.051], [1.972, 6.285, 12.954], [6.595, 8.142, 9.832], [2.764, 6.615, 11.613], [6.465, 2.39, 7.016], [9.778, 4.651, 11.156], [0.291, 6.512, 9.622], [0.59, 5.31, 16.112], [7.489, 1.534, 17.582], [6.021, 2.928, 18.105], [4.271, 0.073, 21.245], [7.763, 1.334, 22.824], [2.701, 1.899, 15.28], [9.522, 8.114, 17.969], [0.807, 0.358, 19.114], [6.009, 2.486, 23.252], [8.057, 9.56, 17.585], [7.671, 0.194, 15.81], [9.509, 3.92, 21.721], [0.311, 4.307, 17.412], [4.27, 5.322, 21.239], [9.516, 0.044, 23.198], [0.76, 0.078, 21.24], [4.265, 6.582, 22.821], [4.336, 7.124, 17.418], [6.019, 2.184, 11.242], [9.519, 7.735, 23.25], [7.766, 8.05, 21.437], [4.268, 8.049, 21.432], [7.716, 4.104, 17.569], [5.995, 1.496, 19.573], [4.264, 1.335, 22.824], [0.682, 1.655, 17.497], [6.057, 8.243, 17.811], [9.458, 1.394, 19.262], [4.191, 5.65, 19.0], [6.375, 1.26, 14.809], [0.761, 1.335, 22.822], [0.239, 6.829, 16.672], [0.76, 2.802, 21.431], [0.762, 6.586, 22.817], [5.978, 6.645, 19.239], [6.106, 9.195, 15.937], [0.739, 5.339, 19.219], [6.02, 0.044, 23.195], [4.263, 2.796, 21.429], [2.512, 5.293, 23.183], [9.516, 9.172, 21.724], [7.759, 5.328, 21.24], [2.512, 3.916, 21.718], [7.76, 2.801, 21.433], [0.754, 5.326, 21.237], [2.537, 1.459, 19.185], [7.782, 7.044, 17.592], [6.091, 4.195, 19.649], [7.742, 0.287, 19.221], [4.556, 1.671, 17.422], [2.513, 7.732, 23.249], [2.482, 4.267, 19.542], [4.237, 0.456, 19.188], [9.494, 4.114, 19.579], [6.014, 5.293, 23.197], [9.634, 6.641, 19.28], [6.013, 7.734, 23.254], [2.639, 8.411, 17.689], [6.019, 9.168, 21.726], [7.771, 0.077, 21.242], [9.385, 2.653, 17.662], [7.757, 5.535, 19.078], [6.012, 3.919, 21.723], [4.532, 4.306, 17.604], [9.511, 2.486, 23.25], [2.513, 0.043, 23.191], [7.765, 6.582, 22.825], [2.512, 2.484, 23.249], [9.132, 1.864, 15.79], [9.489, 9.36, 19.63], [0.765, 8.052, 21.427], [9.51, 5.294, 23.193], [2.516, 9.168, 21.724], [6.129, 9.394, 19.514], [7.858, 3.582, 14.211], [2.627, 2.953, 17.261], [2.248, 6.67, 18.772], [8.907, 9.703, 14.662], [4.252, 7.181, 14.726], [4.138, 9.67, 13.265], [2.659, 8.932, 15.758], [0.698, 9.365, 17.658], [7.383, 0.38, 9.977], [4.271, 9.629, 17.709], [10.398, 7.48, 13.92], [1.751, 3.71, 13.497], [4.377, 0.293, 15.398], [2.149, 4.991, 15.79], [8.619, 10.033, 12.137], [0.746, 0.268, 15.245]]}, "run_times": ["melt and quench of 2 cells with the learned potential PET-MAD, 64 runs (161 atoms): 1,944 to 5,264 s each on 4 vCPUs (AMD EPYC, Intel Xeon).", "r²SCAN relaxation in VASP, 128 runs (161 atoms): 1,142 to 6,429 s each on 16 vCPUs (AMD EPYC, Intel Xeon).", "HSE06 single point in VASP, 4 runs (161 atoms): 1,401 to 2,580 s each on 16 vCPUs (AMD EPYC)."]}